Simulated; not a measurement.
{"formula": "InP", "crystal": "InP", "space_group": "F-43m", "property": "how much a point defect lowers the lattice thermal conductivity", "of": {"defect": "Te on P's site", "site": "4c (0.25, 0.25, 0.25)", "charge": 1, "unpaired_electrons": 0, "guest's_distance_from_that_site_in_r²SCAN_Å": 0.0, "masses_amu": {"Te": 127.6, "P": 31.0}, "1e20_per_cm3_as_percent_of_the_atoms": 0.26}, "series": ["Defects on P's site in InP, at a charge of +1, as scatterers of heat", "Te on P's site in InP, at each charge, as a scatterer of heat", "Te on P's site in different crystals, at a charge of +1, as a scatterer of heat"], "method": {"programs": "VASP 6.6.1 for the forces, phono3py 4.13 for three-phonon scattering and the Boltzmann equation, FourPhonon 1.3 for four-phonon scattering, and our own scripts for the sum over the three lowest branches, isotope scattering (by Tamura's formula), relaxations, force constants and T-matrix", "steps": ["The defect's spin and starting structure were taken from a separate search of ours in VASP, among several structures. By that search's energies in r²SCAN+rVV10, set against HSE06's band edges, this is its stable charge for Fermi levels from 0 to 1.41 eV above the valence-band top, in a gap of 1.42 eV.", "It was relaxed in r²SCAN in supercells of 64 and 216 sites, and from r²SCAN's structure in HSE06 and in PBEsol in 64, each at that method's own lattice constants, in a uniform background charge. Since one k-point can distort a defect in the small supercell, r²SCAN relaxed it there with 4 symmetric ones, and the force that one alone then leaves was taken out of the other two methods' relaxations. Its distances and stretching constants are given for the large supercell in r²SCAN, and for the small one in the other two.", "In each of those, force constants were calculated for the guest and its first neighbours, and for any far-moved or spin-bearing atoms and their neighbours, by moves of ±0.02 Å, with symmetry used for equivalent atoms. In r²SCAN's small supercell that was done for the nearest 17 atoms, out to about the second neighbours, and every method takes the outer ones' part from there. HSE06 and PBEsol take the change from the small supercell to the large one from r²SCAN. Further out, to about 12 Å, the change in the force constants comes from the defect's strain and the pure crystal's third-order constants.", "Each phonon's rate of scattering is the T-matrix's, which holds to all orders for one defect in an endless crystal (after Mingo and others, 2010). It's averaged over the defect's orientations, multiplied by the concentration, and added to the phonon's other rates. A rate that is given for a frequency is a weighted mean over the phonons within about 12% of it, each scaled to it as the fourth power (or within about 20% and as the square, for the pure crystal's). So near a sharp resonance it can be far from the rate at that very frequency. Mass and bonds interfere, so their separate parts don't add up to the whole. A resonance here is a frequency at which one scattering channel's phase shift rises through an odd multiple of π/2, where that channel scatters as strongly as it can. It may be sharp or very broad, and is counted only if the shift goes on by at least 0.1π before it falls back. The shifts are found with the crystal's spectrum smoothed over about 0.2% of its highest frequency, so a resonance that needs a sharper feature of that spectrum, such as a flat band's edge, isn't counted. In 200 tests on coarser grids of frequencies and wavevectors, 96% gave the same result within 3%. In the others the lowest resonance moved by up to 60%, or was found on only one grid.", "The pure crystal was relaxed in each method, at 0 K and with no thermal expansion. HSE06's was relaxed in r²SCAN with the hybrid's change in the forces and stress added, as found in a supercell of 64 atoms.", "Its harmonic force constants come from moving each atom by ±0.02 Å, in r²SCAN in a supercell of 216 atoms. HSE06's and PBEsol's are those, plus the method's own difference from r²SCAN in 64 atoms. Each supercell has one k-point, away from Γ, and a cutoff of 420 eV. The host's In has its d shell in the PAW core. The dipoles' long-range part has VASP's Born charges in PBEsol, and the electronic permittivity in r²SCAN from our DFT code. It's multiplied by 1.01 in HSE06 and 0.87 in PBEsol, as fitted to their distant force constants.", "Its third- and fourth-order constants were fitted to the forces in small, randomly shaken supercells, in r²SCAN and in PBEsol. HSE06 has no fit of its own. It takes r²SCAN's, with the third order multiplied by 1.04, the ratio of the two methods' cubic forces in one shaken supercell.", "The conductivity is the lattice's alone, with three-phonon, four-phonon and natural isotope scattering, and is a mean over directions unless one is named. Relaxation times were summed over a mesh of 29,791 wavevectors, except in the three lowest branches, which our own script summed over 6,000 distinct ones that crowd towards Γ. There the three- and four-phonon rates are interpolated, with the three-phonon ones near Γ calculated on meshes two and four times as fine. For longer waves than were calculated, both are taken to fall as the square of the frequency. What the full solution of the Boltzmann equation adds to the relaxation times' result was taken from a mesh of 9,261 wavevectors, and the tunnelling between branches was added."], "known_error": "This method missed our pass mark against measurements at 300 K. For 11 impurities that give few free carriers, r²SCAN's added thermal resistivity is typically off by a factor of 1.6, either way, where the mark was 1.5. The worst three are off by 2.5 to 3, and the conductivity itself typically by 22%. Of 21 pairs of their samples that differ clearly, 15 are in the right order. A twelfth impurity gave no result. It's much worse for dopants that give free carriers. For five in Si, 3C-SiC and GaN, the measured added resistivity is typically four times r²SCAN's, and can be far more, probably because the carriers' own scattering is left out. So these values aren't those of a crystal with that many free carriers. The change in the force constants is cut off beyond the nearest atoms, in every method alike. Against r²SCAN's own forces for a frozen sound wave, on ten dopants, that put the bonds' part of the scattering off by about 10% in the middle of the acoustic band, and by a typical factor of 1.5 (2.7 at worst) at the lowest frequencies tested, either way. Against published calculations of 12 defects, r²SCAN's added resistivity is within 40% for nine. For three shallow dopants it's about two to four times smaller than theirs, which we haven't explained."}, "results": {"r²SCAN": {"mean_conductivity_at_300_K_without_free_carriers_W_per_m_K": {"pure": 63.4, "1e17 per cm³": 63.0, "1e18 per cm³": 59.4, "1e19 per cm³": 45.4, "1e20 per cm³": 25.9, "1e21 per cm³": 11.3}, "defects_per_cm3_that_lower_it_by": {"a tenth": 1.8e+18, "half": 4.9e+19}, "with_1e20_defects_per_cm3": {"fall_at_300_K_percent": 59, "added_thermal_resistivity_at_300_K_m_K_per_kW": 23, "conductivity_at_300_K_with_part_of_the_scattering_W_per_m_K": {"the change of mass alone": 32.7, "the change of the bonds alone": 35.9}, "other_conductivities_W_per_m_K": {"at 200 K": {"pure": 114, "with_defects": 36.7}, "at 400 K": {"pure": 41.8, "with_defects": 20.2}, "at 600 K": {"pure": 23.1, "with_defects": 13.8}, "with boundaries that limit free paths to 20 nm, at 300 K": {"pure": 5.05, "with_defects": 3.93}, "with boundaries that limit free paths to 100 nm, at 300 K": {"pure": 14.2, "with_defects": 8.63}, "with boundaries that limit free paths to 1000 nm, at 300 K": {"pure": 36.9, "with_defects": 16.0}}, "below_which_half_of_the_heat_is_carried_by_relaxation_times_at_300_K": {"frequency_THz": {"pure": 1.5}, "free_path_nm": {"pure": 620}}, "mean_scattering_rates_of_phonons_at_300_K_per_ns": {"0.5 THz": {"by_the_defects": 0.052, "by_their_mass_alone": 0.038, "by_their_bonds_alone": 0.01, "in_the_pure_crystal": 1.2}, "1 THz": {"by_the_defects": 2.1, "by_their_mass_alone": 1.0, "by_their_bonds_alone": 0.39, "in_the_pure_crystal": 5.0}, "1.5 THz": {"by_the_defects": 71, "by_their_mass_alone": 17, "by_their_bonds_alone": 12, "in_the_pure_crystal": 5.9}, "2 THz": {"by_the_defects": 36, "by_their_mass_alone": 18, "by_their_bonds_alone": 32, "in_the_pure_crystal": 20}}}, "lowest_resonance": "none up to 3.2 THz, below which over 90% of the pure crystal's heat is carried", "the_guest's_neighbours": [{"to": "4 In", "distance_Å": 2.87, "stretching_constant_eV_per_Å2": 3.7}], "P's_neighbours_in_the_pure_crystal": [{"to": "4 In", "distance_Å": 2.58, "stretching_constant_eV_per_Å2": 5.6}], "principal_stiffnesses_against_moving_that_atom_alone_eV_per_Å2": {"Te": [7.5, 7.5, 7.5], "P in the pure crystal": [10.5, 10.5, 10.5]}}, "HSE06": {"mean_conductivity_at_300_K_without_free_carriers_W_per_m_K": {"pure": 70.2, "1e17 per cm³": 69.6, "1e18 per cm³": 65.7, "1e19 per cm³": 50.0, "1e20 per cm³": 28.3, "1e21 per cm³": 12.1}, "defects_per_cm3_that_lower_it_by": {"a tenth": 1.7e+18, "half": 4.7e+19}, "with_1e20_defects_per_cm3": {"fall_at_300_K_percent": 60, "added_thermal_resistivity_at_300_K_m_K_per_kW": 21, "conductivity_at_300_K_with_part_of_the_scattering_W_per_m_K": {"the change of mass alone": 35.7, "the change of the bonds alone": 39.9}, "other_conductivities_W_per_m_K": {"at 200 K": {"pure": 124, "with_defects": 39.8}, "at 400 K": {"pure": 46.4, "with_defects": 22.1}, "at 600 K": {"pure": 26.5, "with_defects": 15.2}, "with boundaries that limit free paths to 20 nm, at 300 K": {"pure": 5.17, "with_defects": 4.02}, "with boundaries that limit free paths to 100 nm, at 300 K": {"pure": 14.8, "with_defects": 9.02}, "with boundaries that limit free paths to 1000 nm, at 300 K": {"pure": 39.8, "with_defects": 17.3}}, "below_which_half_of_the_heat_is_carried_by_relaxation_times_at_300_K": {"frequency_THz": {"pure": 1.6}, "free_path_nm": {"pure": 690}}, "mean_scattering_rates_of_phonons_at_300_K_per_ns": {"0.5 THz": {"by_the_defects": 0.045, "by_their_mass_alone": 0.034, "by_their_bonds_alone": 0.0088, "in_the_pure_crystal": 1.1}, "1 THz": {"by_the_defects": 1.6, "by_their_mass_alone": 0.85, "by_their_bonds_alone": 0.3, "in_the_pure_crystal": 4.9}, "1.5 THz": {"by_the_defects": 57, "by_their_mass_alone": 12, "by_their_bonds_alone": 7.5, "in_the_pure_crystal": 4.6}, "2 THz": {"by_the_defects": 41, "by_their_mass_alone": 21, "by_their_bonds_alone": 33, "in_the_pure_crystal": 17}}}, "lowest_resonance": "none up to 3.5 THz, below which over 90% of the pure crystal's heat is carried", "the_guest's_neighbours": [{"to": "4 In", "distance_Å": 2.84, "stretching_constant_eV_per_Å2": 3.9}], "P's_neighbours_in_the_pure_crystal": [{"to": "4 In", "distance_Å": 2.56, "stretching_constant_eV_per_Å2": 5.8}], "principal_stiffnesses_against_moving_that_atom_alone_eV_per_Å2": {"Te": [7.7, 7.7, 7.7], "P in the pure crystal": [10.9, 10.9, 10.9]}}, "PBEsol": {"mean_conductivity_at_300_K_without_free_carriers_W_per_m_K": {"pure": 52.4, "1e17 per cm³": 52.1, "1e18 per cm³": 49.4, "1e19 per cm³": 38.5, "1e20 per cm³": 22.7, "1e21 per cm³": 10.5}, "defects_per_cm3_that_lower_it_by": {"a tenth": 2e+18, "half": 5.9e+19}, "with_1e20_defects_per_cm3": {"fall_at_300_K_percent": 57, "added_thermal_resistivity_at_300_K_m_K_per_kW": 25, "conductivity_at_300_K_with_part_of_the_scattering_W_per_m_K": {"the change of mass alone": 28.4, "the change of the bonds alone": 30.7}, "other_conductivities_W_per_m_K": {"at 200 K": {"pure": 97.6, "with_defects": 32.8}, "at 400 K": {"pure": 34.2, "with_defects": 17.5}, "at 600 K": {"pure": 18.5, "with_defects": 11.6}, "with boundaries that limit free paths to 20 nm, at 300 K": {"pure": 4.65, "with_defects": 3.65}, "with boundaries that limit free paths to 100 nm, at 300 K": {"pure": 12.4, "with_defects": 7.69}, "with boundaries that limit free paths to 1000 nm, at 300 K": {"pure": 30.6, "with_defects": 13.9}}, "below_which_half_of_the_heat_is_carried_by_relaxation_times_at_300_K": {"frequency_THz": {"pure": 1.4}, "free_path_nm": {"pure": 630}}, "mean_scattering_rates_of_phonons_at_300_K_per_ns": {"0.5 THz": {"by_the_defects": 0.064, "by_their_mass_alone": 0.046, "by_their_bonds_alone": 0.014, "in_the_pure_crystal": 1.5}, "1 THz": {"by_the_defects": 3.2, "by_their_mass_alone": 1.4, "by_their_bonds_alone": 0.59, "in_the_pure_crystal": 4.5}, "1.5 THz": {"by_the_defects": 72, "by_their_mass_alone": 24, "by_their_bonds_alone": 20, "in_the_pure_crystal": 9.6}, "2 THz": {"by_the_defects": 29, "by_their_mass_alone": 12, "by_their_bonds_alone": 25, "in_the_pure_crystal": 27}}}, "lowest_resonance": "none up to 2.9 THz, below which over 90% of the pure crystal's heat is carried", "the_guest's_neighbours": [{"to": "4 In", "distance_Å": 2.85, "stretching_constant_eV_per_Å2": 3.9}], "P's_neighbours_in_the_pure_crystal": [{"to": "4 In", "distance_Å": 2.57, "stretching_constant_eV_per_Å2": 5.6}], "principal_stiffnesses_against_moving_that_atom_alone_eV_per_Å2": {"Te": [7.2, 7.2, 7.2], "P in the pure crystal": [10.2, 10.2, 10.2]}}}, "agreement": "At 300 K, 1e20 of these defects per cm³ lower the mean conductivity by 59% in r²SCAN, 60% in HSE06 and 57% in PBEsol. So the methods agree closely on the added resistivity, whose largest value is 1.18 times the smallest. Beside that of the P that it replaces, the guest's mean stiffness is 29% lower in r²SCAN, 29% lower in HSE06 and 29% lower in PBEsol. In every method the changes of mass and of the bonds scatter about equally. None of them has a resonance in the range that was searched.", "structure": {"host": {"cell_in_Å": {"r²SCAN": {"a": 5.947}, "HSE06": {"a": 5.922}, "PBEsol": {"a": 5.932}}, "sites_in_r²SCAN": [["In", "4a", 0.0, 0.0, 0.0], ["P", "4c", 0.25, 0.25, 0.25]], "starting_structure": "a measured one from the Crystallography Open Database"}, "the_guest's_place_in_r²SCAN_as_fractions_of_the_cell": [0.25, 0.25, 0.25], "nearby_atoms_in_r²SCAN_in_Å_from_the_guest_with_x_along_a_and_y_in_the_plane_of_a_and_b": [["Te", 0.0, 0.0, 0.0], ["In", -1.66, -1.66, -1.65], ["In", 1.65, 1.65, -1.65], ["In", 1.65, -1.66, 1.66], ["In", -1.66, 1.65, 1.66], ["P", 3.01, 3.01, 0.01], ["P", -3.01, -3.01, 0.02], ["P", -3.01, 0.02, -3.01], ["P", -0.01, 3.01, -3.01], ["P", 3.01, 0.02, 3.01], ["P", -0.02, -3.01, 3.01], ["P", 3.01, -3.01, -0.02], ["P", 0.02, -3.01, -3.01], ["P", 3.01, -0.01, -3.01], ["P", -3.01, 3.01, -0.02], ["P", -3.01, -0.02, 3.01], ["P", 0.02, 3.01, 3.01]]}, "notes": {"on all the methods": ["These values are for this defect alone, spread at random, with no clusters or precipitates. The higher concentrations may be far more than the crystal can dissolve.", "A charged defect comes with free carriers or with other defects that balance its charge, and their own scattering is left out, as is any heat that carriers conduct. For a shallow dopant, the free carriers can scatter more than the dopant does.", "The charge's pull on the ions is included only within the supercell. In 16 tests in r²SCAN, carrying it on to 11 Å by Coulomb's law typically raised the added resistivity by about 10% (from −4 to +21%), so it's probably a little low here, unless other charges screen that pull. The rates at the lowest frequencies typically rose by half, and at most nearly threefold, while some others fell. In 56 more tests it moved the lowest resonance by over 10% in about a tenth, and at most by a factor of two.", "Spin–orbit coupling is left out.", "In r²SCAN, the added resistivity at 1e20 per cm³ changes by 1.8% without the finest mesh of wavevectors, by relaxation times, and by under 0.1% if the second neighbours' own force constants come from the strain alone.", "The pure crystal's own force constants and scattering rates were calculated once beforehand, in 161 core-hours, which the runs below leave out.", "VASP prints its BRMIX warning once in a charged cell's first, rough run, since that starts from neutral atoms' density. That one is harmless."]}, "run_times": ["r²SCAN relaxation in VASP, 2 runs (64 to 216 atoms): 450 to 2,036 s each on 32 vCPUs (AMD EPYC).", "r²SCAN relaxation in VASP (64 atoms): 69 s on 16 vCPUs (AMD EPYC).", "r²SCAN force constants in VASP (64 atoms): 513 s on 16 vCPUs (AMD EPYC).", "the change in the force constants, and the supercell's stability, 4 runs: 2 to 3 s each on 4 vCPUs (AMD EPYC).", "r²SCAN force constants in VASP, 2 runs (216 atoms): 1,826 to 2,187 s each on 32 vCPUs (AMD EPYC, Intel Xeon).", "the T-matrix, and the Boltzmann equation in phono3py, 3 runs: 283 to 314 s each on 16 vCPUs (Intel Xeon).", "the scattering's phase shifts, for any resonances, 3 runs: 63 to 89 s each on 16 vCPUs (AMD EPYC).", "HSE06 relaxation in VASP (64 atoms): 342 s on 16 vCPUs (AMD EPYC).", "HSE06 force constants in VASP (64 atoms): 1,769 s on 16 vCPUs (AMD EPYC).", "PBEsol relaxation in VASP (64 atoms): 77 s on 16 vCPUs (Intel Xeon).", "PBEsol force constants in VASP (64 atoms): 227 s on 16 vCPUs (AMD EPYC)."]}